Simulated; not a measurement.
{"series": "Capture at the levels of S_C–C_i in diamond", "what_changes": "the charge", "about": "These values are gathered from the members' own records, and the series may have further members that aren't given here. A pair of members is compared in the methods that have both. The methods disagree on it if two put it in opposite orders, each by more than any stated margin, and it's otherwise too close to tell if one is within that margin. Signs are counted likewise. A percentage is null where the mean size is within the margin. Agreement between methods doesn't show that they're right.", "quantities": [{"quantity": "the level above the valence band, in eV", "methods_and_checks": ["DFT, in supercells of 120 to 224 sites, with the screened hybrid HSE06, r²SCAN with 1/ε∞ of exact exchange (DD-r²SCAN), the middle-range hybrid HISS and plain r²SCAN. Each has its own band edges and its own curves, along the line between the two charges' minima. A small v is a vacancy. HSE06's levels passed their lab check, missing 55 measured ones, mostly in Si, Ge and GaN, by 0.13 eV on average (10% of the gap), while HISS's and r²SCAN's failed it. HSE06's differences within a host missed by 0.14 eV, nearly their own mean size, its only three in oxides were about 0.4 eV too shallow, and no gate oxide or silicon nitride was checked."], "members": [{"member": "(+2/+1)", "note": "It's outside the gap in r²SCAN.", "HSE06": 0.19, "DD-r²SCAN": 0.2, "HISS": 0.37, "r²SCAN": -0.29}, {"member": "(0/-1)", "HSE06": 4.47, "DD-r²SCAN": 4.55, "HISS": 4.91, "r²SCAN": 3.85}], "agreement": {"margin": 0.03, "all methods": {"on_each_member's_sign": {"agree": 1, "disagree": 1}, "on_each_pair's_order": {"agree": 1, "disagree": 0}}, "DD-r²SCAN against HSE06": {"on_each_member's_sign": {"agree": 2, "disagree": 0}, "on_each_pair's_order": {"agree": 1, "disagree": 0}, "mean_difference": 0.045, "mean_absolute_difference_as_percent_of_the_mean_size": 1.9, "mean_absolute_difference_in_changes_between_members_as_percent_of_their_mean_size": 1.6}, "HISS against HSE06": {"on_each_member's_sign": {"agree": 2, "disagree": 0}, "on_each_pair's_order": {"agree": 1, "disagree": 0}, "mean_difference": 0.31, "mean_absolute_difference_as_percent_of_the_mean_size": 13.3, "mean_absolute_difference_in_changes_between_members_as_percent_of_their_mean_size": 6.1}, "r²SCAN against HSE06": {"on_each_member's_sign": {"agree": 1, "disagree": 1}, "on_each_pair's_order": {"agree": 1, "disagree": 0}, "mean_difference": -0.55, "mean_absolute_difference_as_percent_of_the_mean_size": 23.6, "mean_absolute_difference_in_changes_between_members_as_percent_of_their_mean_size": 3.3}}}, {"quantity": "the mean of the two charges' relaxation energies, in eV", "methods_and_checks": ["DFT, in supercells of 120 to 224 sites, with the screened hybrid HSE06, r²SCAN with 1/ε∞ of exact exchange (DD-r²SCAN), the middle-range hybrid HISS and plain r²SCAN. Each has its own band edges and its own curves, along the line between the two charges' minima. A small v is a vacancy. These missed their lab check: 20 in HSE06, mostly in GaN, were too large by 0.17 eV on average (53% of their mean), as an offset and not a factor, though changes within a host were good to 28%."], "members": [{"member": "(+2/+1)", "HSE06": 0.14, "DD-r²SCAN": 0.14, "HISS": 0.14, "r²SCAN": 0.13}, {"member": "(0/-1)", "HSE06": 0.17, "DD-r²SCAN": 0.18, "HISS": 0.23, "r²SCAN": 0.14}], "agreement": {"margin": 0.03, "all methods": {"on_each_member's_sign": {"agree": 2, "disagree": 0}, "on_each_pair's_order": {"agree": 0, "disagree": 0, "too_close_to_tell": 1}}, "DD-r²SCAN against HSE06": {"on_each_member's_sign": {"agree": 2, "disagree": 0}, "on_each_pair's_order": {"agree": 0, "disagree": 0, "too_close_to_tell": 1}, "mean_difference": 0.005, "mean_absolute_difference_as_percent_of_the_mean_size": 3.2, "mean_absolute_difference_in_changes_between_members_as_percent_of_their_mean_size": null}, "HISS against HSE06": {"on_each_member's_sign": {"agree": 2, "disagree": 0}, "on_each_pair's_order": {"agree": 0, "disagree": 0, "too_close_to_tell": 1}, "mean_difference": 0.03, "mean_absolute_difference_as_percent_of_the_mean_size": 19.4, "mean_absolute_difference_in_changes_between_members_as_percent_of_their_mean_size": null}, "r²SCAN against HSE06": {"on_each_member's_sign": {"agree": 2, "disagree": 0}, "on_each_pair's_order": {"agree": 0, "disagree": 0, "too_close_to_tell": 1}, "mean_difference": -0.02, "mean_absolute_difference_as_percent_of_the_mean_size": 12.9, "mean_absolute_difference_in_changes_between_members_as_percent_of_their_mean_size": null}}}]}